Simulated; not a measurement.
{"formula": "MgGe(BO3)2", "space_group": "R-3", "property": "spin–orbit splittings at the band edges", "method": {"name": "r²SCAN with spin–orbit coupling", "program": "dft", "known_error": "In our tests on 11 semiconductors with no atom heavier than tellurium, r²SCAN's split-off energies were typically 5% under the measured ones (in Carrier and Wei, arXiv:cond-mat/0403409), while its gaps are usually too narrow, and its spin splittings have had only one test against measurement (Sakano et al., arXiv:1205.3005)."}, "notes": ["The bands, and so the gap, were made self-consistent with spin–orbit coupling, with no atom moved.", "The crystal has an inversion, which with time reversal keeps every level twofold, so no band's spins are split.", "Coordinates of k are in the reciprocal axes of the conventional cell.", "The remaining notes are on the crystal's structure and ground state.", "The gap in r²SCAN is typically 20 to 30% too narrow, by our tests."], "values": {"r²SCAN_gap_without_the_coupling_eV": 5.4, "r²SCAN_gap_with_the_coupling_eV": 5.39, "valence_top_at": "Γ", "conduction_bottom_at": "zone-boundary point k = (0, 0, 1.5)", "valence_spin_splitting_meV": 0, "valence_spin_splitting_coefficient_α_eV_Å": 0, "conduction_spin_splitting_meV": 0, "conduction_spin_splitting_coefficient_α_eV_Å": 0}, "structure": {"cell": {"a": 4.573, "c": 14.405}, "sites": [["Mg", "3a", 0, 0, 0], ["Ge", "3b", 0, 0, 0.5], ["B", "6c", 0, 0, 0.2418], ["O", "18f", 0.0219, 0.3112, 0.2441]], "relaxed_in": "r²SCAN", "starting_structure": "a calculated one, made by putting other elements into a structure from the Materials Project or the Crystallography Open Database and relaxing it with the learned potential PET-OMat"}, "ground_state": {"method": "r²SCAN", "program": "dft", "energy_above_hull_meV_per_atom": 0, "magnetic_order": "none"}, "notes_on_the_results": {"notes": ["Without the coupling, neither edge is a threefold level that lies clear of the other bands, so no split-off energy is given."]}, "run_times": {"this_property": ["r²SCAN+SOC single point with band energies (10 atoms, 100 k-points, with a search for the band edges over many further k-points): 7 s on 16 vCPUs (AMD EPYC)."]}}